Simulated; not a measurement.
{"formula": "BaCaMg2Si2", "space_group": "P-3m1", "property": "electric field gradients and quadrupole couplings", "method": {"name": "r²SCAN", "program": "dft", "known_error": "In our tests on 74 crystals, 83 quadrupole couplings of various elements lay typically 10% from the measured ones, and within 25% four times in five, though small ones can be far off."}, "notes": ["The gradients are for atoms at rest. Vzz is the tensor's principal value of largest size. A coupling is the size of eQVzz/h, for the isotope's tabulated quadrupole moment Q (Stone, IAEA, INDC(NDS)-0833, 2021)."], "caution": "Some of these results are doubtful; see the notes after them.", "structure": {"cell": {"a": 4.704, "c": 8.171}, "sites": [["Ba", "1a", 0, 0, 0], ["Ca", "1b", 0, 0, 0.5], ["Mg", "2d", "1/3", "2/3", 0.3237], ["Si", "2d", "1/3", "2/3", 0.7121]], "relaxed_in": "r²SCAN", "starting_structure": "a calculated one from the Alexandria database"}, "values": {"sites": {"Ba": {"Vzz_1e21_V_per_m2": -3.83, "asymmetry": 0.0, "isotope": "137Ba", "quadrupole_coupling_size_MHz": 21.9, "highest_NQR_line_MHz": 10.9}, "Ca": {"Vzz_1e21_V_per_m2": 0.21, "asymmetry": 0.0, "isotope": "43Ca", "quadrupole_coupling_size_MHz": 0.203, "highest_NQR_line_MHz": 0.043}, "Mg": {"Vzz_1e21_V_per_m2": 1.98, "asymmetry": 0.0, "Vzz_axis": "along c", "isotope": "25Mg", "quadrupole_coupling_size_MHz": 9.51, "highest_NQR_line_MHz": 2.85}, "Si": {"Vzz_1e21_V_per_m2": 0.52, "asymmetry": 0.0}}}, "ground_state": {"method": "r²SCAN", "program": "dft", "energy_above_hull_meV_per_atom": 65, "magnetic_order": "none"}, "notes_on_the_results": {"notes": ["At Ba, Ca and Si, a coarser mesh of k-points may change the gradient by up to a quarter, or by 0.04 × 10²¹ V/m² where it is small."]}, "run_times": {"this_property": ["r²SCAN single point with electric field gradients (6 atoms, 3,000 k-points): 9 s on 16 vCPUs (AMD EPYC).", "r²SCAN single point with electric field gradients (6 atoms, 1,536 k-points): 15 s on 4 vCPUs (AMD EPYC).", "Together these used 3.4 vCPU-minutes."]}}